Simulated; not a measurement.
{"film": "amorphous In–Ga–Zn oxide (In:Ga:Zn = 2:1:2)", "defect": "an oxygen vacancy", "method": "Plane-wave PAW DFT in VASP 6.6.1, with the potentials In_d, Ga_d_GW, Zn, O and H, at 450 eV, in a periodic amorphous cell of about 72 metal atoms, made self-consistent at the one k-point (¼, ¼, ¼). Each run begins with a rough one in PBEsol, which in a charged cell gives a BRMIX warning, as it starts from neutral atoms. Every run is a single point at a structure that r²SCAN relaxed in our DFT code, in a cell that a learned potential had quenched. A defect's structure is a minimum from a search about one site. It needn't be the lowest there, nor its charge the stable one. The cell has one defect for about 100 O, and a uniform background cancels any charge. Its O are matched to the perfect film's by the least movement, which also names any vacant site, and a distance from the defect is from the nearest of that site and its H. The O K edge is the absorption of X-rays by one O's 1s electron, in the dipole approximation, as the mean of three polarisations. The cell is made self-consistent, without spin, with a whole 1s electron or half of one taken from that O and from the cell, in the meta-GGA r²SCAN or LAK. With that density held, the empty levels are found at four special k-points. A line's energy is its level, plus the cost in total energy of the whole hole in the same functional, plus one constant for each method, which puts crystalline ZnO's highest peak at 537.6 eV, the median of seven published spectra, which span 1.1 eV. Lines are Gaussians, 1 eV wide at half height, and there are no vibrations or excitations of a second electron. Everything is for 528 to 548 eV. The edge is where the cross-section first reaches 0.25 Mb, the mean energy is weighted by it, and a peak is a maximum that stands out by 3% of the highest. An initial-state shift is the depth of r²SCAN's 1s level with no hole, less the mean in the perfect cell. For that, the levels of the half of the atoms that lie furthest from the defect are aligned with the perfect cell's. The O is the hydroxyl's, or at a vacancy the one within 4 Å whose level the vacancy changes most, up or down. It's compared with the O at the same site of the perfect film. A film's spectrum would be the mean over all its O. In, Ga and Zn count as bonded to O within 2.65, 2.35 and 2.5 Å, and to H within 2.45, 2.2 and 2.25, and H to O within 1.3.", "film's_making": "The film is modelled by 7 cubic, periodic and stoichiometric cells of 161 atoms, with no surface and no hydrogen of their own. A learned potential cooled each from a melt, at 10 K/ps from 1,900 to 700 K, at no pressure. 1 more of this film's cells was dropped for beginning to crystallise. r²SCAN relaxed the cells to zero pressure, though a cube keeps a shear stress of about 1 GPa, and aged them: it put a vacancy (neutral, and +2) or a proton at each O, or a hydride beside each metal atom, relaxed, undid that and relaxed again, and kept any form that was over 0.04 eV lower with no O–O or metal–metal bond. A wider search can still find lower ones. A sputtered or ALD film isn't made so, and its structure may differ.", "known_errors": "At three sites in r²SCAN with a whole hole, a 3×3×3 mesh in place of the four k-points changed the cross-section by 1% on average, and moved the edge and peaks by at most 0.1 eV, though a faint peak can come or go. No larger cell was tried, and no second code has repeated a spectrum.", "lab_check": "Six measured peaks of crystalline β-Ga₂O₃, In₂O₃ and Mg(OH)₂ were compared with our nearest ones. On the scale that we had fixed beforehand, from the highest peaks of ZnO and MgO, r²SCAN's with a whole hole were 1.0 eV off on average, or 30% of the peaks' spacing, which misses our bar of 15%. That matched different peaks of MgO, so after seeing the spectra we set the scale here on ZnO alone. On it the miss is 0.5 eV (15%) with a whole hole in either functional, which is no fresh test. Half a hole does as well on the oxides, but gives no separate first peak in the hydroxide. The heights weren't checked, and we found no measured spectrum of a film like these or of a defect.", "series": "O K edges: oxygen vacancies in amorphous In–Ga–Zn oxide (In:Ga:Zn = 2:1:2)", "cell": {"name": "cell 3, site 115", "atoms_with_no_defect": "In28 Ga14 Zn28 O91", "side_Å": 12.62, "film's_density_g/cm³": 6.03}, "charge": "0", "metals_about_the_vacant_site_in_the_perfect_film": "In3Ga", "atoms_within_4_Å_of_the_defect_or_described_below,_by_their_numbers_in_this_cell,_xyz_in_Å": "the vacant site: 0.00 0.00 0.00; Ga 38: 0.52 0.93 -1.45; In 12: -1.90 0.61 -0.29; In 17: -0.30 -2.38 0.02; In 2: 1.54 -0.16 1.97; O 137: 2.35 0.63 -1.19; O 78: 1.59 1.86 1.29; O 116: -1.87 -1.47 -1.46; O 138: -1.87 -1.68 1.21; O 119: 1.48 -2.09 1.23; O 112: -0.34 0.20 3.02; O 118: -1.41 2.62 0.81; O 142: 0.35 -0.05 -3.10; O 101: 1.00 -2.81 -1.58; O 111: 0.41 2.86 -1.74; O 149: -2.20 1.27 -2.34; Ga 28: 3.07 1.64 0.15; Zn 45: -0.05 3.80 -0.04; In 16: -1.71 -0.52 -3.36; In 18: -2.31 -0.69 2.96; In 27: -1.05 2.27 2.90; O 147: 3.74 0.17 1.15; O 159: -3.96 0.19 -0.37", "about_this_form": ["In r²SCAN this form's highest filled level lies 0.3 to 0.7 eV under the conduction edge. "], "O": "atom 137", "is": "the most changed O within 4 Å", "neighbours_(and_how_many_O_each_metal_has)": "Ga at 1.83 Å (4 O), Ga at 1.86 Å (3 O), Zn at 1.93 Å (4 O)", "from_the_defect_Å": 2.71, "in_the_perfect_film": "Ga at 1.81 Å (4 O), Ga at 1.88 Å (5 O), Zn at 1.93 Å (5 O)", "moved_from_there_Å": 0.09, "initial-state_shift_in_r²SCAN_eV": 0.42, "of_which_the_change_from_the_perfect_film_eV": 0.53, "absorption_in_the_perfect_film": {"cross-section_in_Mb_at_every_0.5_eV_from_528_eV": {"r²SCAN, whole hole": "0.00 0.00 0.00 0.00 0.00 0.00 0.02 0.05 0.12 0.22 0.33 0.54 0.92 1.20 1.03 0.77 0.61 0.51 0.52 0.63 0.73 0.77 0.79 0.81 0.86 0.82 0.75 0.71 0.68 0.66 0.65 0.58 0.44 0.34 0.31 0.34 0.36 0.35 0.34 0.33 0.30", "r²SCAN, half a hole": "0.00 0.00 0.00 0.00 0.00 0.02 0.05 0.09 0.14 0.19 0.28 0.49 0.85 1.09 1.05 0.89 0.68 0.56 0.59 0.68 0.73 0.76 0.81 0.90 0.94 1.00 1.01 0.92 0.88 0.91 0.89 0.74 0.56 0.46 0.44 0.45 0.44 0.41 0.40 0.37 0.34", "LAK, whole hole": "0.00 0.00 0.00 0.00 0.00 0.01 0.02 0.06 0.13 0.23 0.35 0.57 0.93 1.17 0.98 0.73 0.57 0.48 0.49 0.60 0.70 0.73 0.75 0.78 0.81 0.77 0.72 0.69 0.66 0.65 0.64 0.56 0.43 0.33 0.31 0.34 0.36 0.35 0.34 0.32 0.29"}, "peaks_in_eV_(and_Mb)": {"r²SCAN, whole hole": "534.5 (1.20), 540.0 (0.86), 546.1 (0.36)", "r²SCAN, half a hole": "534.6 (1.10), 540.8 (1.02), 542.7 (0.92)", "LAK, whole hole": "534.5 (1.17), 540.0 (0.81), 546.1 (0.36)"}, "edge_eV": {"r²SCAN, whole hole": 532.66, "r²SCAN, half a hole": 532.87, "LAK, whole hole": 532.59}, "mean_energy_eV": {"r²SCAN, whole hole": 539.25, "r²SCAN, half a hole": 539.65, "LAK, whole hole": 539.23}}, "absorption_with_the_defect": {"cross-section_in_Mb_at_every_0.5_eV_from_528_eV": {"r²SCAN, whole hole": "0.00 0.00 0.00 0.00 0.00 0.00 0.02 0.06 0.14 0.29 0.44 0.61 0.81 0.95 0.95 0.81 0.77 0.78 0.78 0.80 0.81 0.82 0.72 0.59 0.59 0.62 0.58 0.53 0.50 0.47 0.48 0.52 0.51 0.43 0.36 0.37 0.39 0.39 0.40 0.44 0.44", "r²SCAN, half a hole": "0.00 0.00 0.00 0.00 0.00 0.02 0.06 0.11 0.21 0.30 0.39 0.53 0.73 0.94 0.95 0.89 0.87 0.83 0.87 0.91 0.97 0.94 0.78 0.75 0.79 0.77 0.72 0.67 0.61 0.58 0.62 0.66 0.60 0.51 0.47 0.48 0.46 0.46 0.49 0.52 0.46", "LAK, whole hole": "0.00 0.00 0.00 0.00 0.00 0.00 0.02 0.07 0.16 0.30 0.45 0.64 0.82 0.95 0.91 0.75 0.71 0.75 0.75 0.76 0.77 0.77 0.69 0.57 0.58 0.60 0.57 0.52 0.48 0.46 0.47 0.50 0.49 0.41 0.35 0.36 0.38 0.38 0.40 0.44 0.43"}, "peaks_in_eV_(and_Mb)": {"r²SCAN, whole hole": "534.7 (0.98), 538.4 (0.82), 540.4 (0.62), 543.7 (0.53)", "r²SCAN, half a hole": "534.7 (0.97), 538.1 (0.98), 540.1 (0.79), 543.4 (0.66), 547.4 (0.52)", "LAK, whole hole": "534.7 (0.96), 538.3 (0.77), 540.4 (0.60), 543.7 (0.50)"}, "edge_eV": {"r²SCAN, whole hole": 532.38, "r²SCAN, half a hole": 532.21, "LAK, whole hole": 532.32}, "mean_energy_eV": {"r²SCAN, whole hole": 539.17, "r²SCAN, half a hole": 539.44, "LAK, whole hole": 539.14}}, "change_from_the_perfect_film_eV": {"edge": {"r²SCAN, whole hole": -0.28, "r²SCAN, half a hole": -0.66, "LAK, whole hole": -0.27}, "mean energy": {"r²SCAN, whole hole": -0.08, "r²SCAN, half a hole": -0.2, "LAK, whole hole": -0.09}}, "run_times": ["r²SCAN ground state, with core levels and field gradients, in VASP, 2 runs (160 to 161 atoms): 477 to 564 s each on 16 vCPUs (AMD EPYC, Intel Xeon).", "r²SCAN single point with a core hole, and its absorption at that density, in VASP, 2 runs (160 to 161 atoms): 1,912 to 2,081 s each on 16 vCPUs (AMD EPYC).", "r²SCAN single point with half a core hole, and its absorption at that density, in VASP, 2 runs (160 to 161 atoms): 1,250 to 1,507 s each on 16 vCPUs (AMD EPYC).", "LAK single point with a core hole, and its absorption at that density, in VASP, 2 runs (160 to 161 atoms): 2,460 to 2,707 s each on 16 vCPUs (AMD EPYC).", "LAK ground state, with core levels and field gradients, in VASP, 2 runs (160 to 161 atoms): 748 to 985 s each on 16 vCPUs (AMD EPYC)."]}